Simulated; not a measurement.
{"formula": "Rb2PbSnBr6", "space_group": "P2_1/c", "property": "band gap", "method": {"name": "HSE06, without phonons or spin–orbit coupling, but for the values that name the coupling", "program": "dft", "known_error": "In our tests on 56 compounds of Tl, Pb or Bi, HSE06 without spin–orbit coupling missed the measured gap by 0.5 eV on average, and was usually too wide."}, "notes": ["The change that spin–orbit coupling makes to the gap is from HSE06 made self-consistent with it.", "If this is a halide perovskite, its gap with the coupling is far too narrow: in our tests by 0.5 eV with germanium, and in static cubic cells by 1.1 to 2.1 with tin and 1.5 with lead."], "values": {"band_gap_eV": 2.18, "gap_type": "direct", "valence_top_at": "Γ", "conduction_bottom_at": "Γ", "least_direct_gap_eV": 2.18, "band_gap_with_spin_orbit_eV": 1.52, "least_direct_gap_with_spin_orbit_eV": 1.52}, "structure": {"cell": {"a": 7.617, "b": 8.383, "c": 13.655, "beta": 123.76}, "sites": [["Rb", "4e", 0.2874, 0.0904, 0.7506], ["Pb", "2a", 0, 0, 0], ["Sn", "2d", 0.5, 0, 0.5], ["Br", "4e", 0.1463, 0.0236, 0.2527], ["Br", "4e", 0.2324, 0.6884, 0.0512], ["Br", "4e", 0.3754, 0.1932, 0.0518]], "relaxed_in": "r²SCAN+rVV10", "starting_structure": "a calculated one from the Alexandria database"}, "ground_state": {"method": "r²SCAN+rVV10", "program": "dft", "energy_above_hull_meV_per_atom": 25, "band_gap_eV": 1.84, "band_gap_with_spin_orbit_eV": 1.22, "magnetic_order": "none"}, "run_times": {"this_property": ["HSE06 single point with band energies (20 atoms, 18 k-points, bands at 3 k-points): 28 s on 32 vCPUs (Intel Xeon).", "HSE06 single point (20 atoms, 6 k-points): 18 s on 16 vCPUs (Intel Xeon).", "HSE06+SOC single point (20 atoms, 6 k-points): 77 s on 16 vCPUs (Intel Xeon).", "Together these used 40 vCPU-minutes."]}}